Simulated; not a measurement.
{"formula": "Mg2CdZnS4", "space_group": "I-42m", "property": "point defect", "of": {"defect": "Li on Zn's site"}, "method": {"name": "HSE06 supercell at one k-point, with the atoms held where r²SCAN left them after a search in PBEsol, and corrected for its size", "program": "VASP 6.6.1, with our DFT code for the band gap and the permittivities, and pydefect 0.10.1 for the correction", "known_error": "Only two deep acceptors' levels were checked, which were 0.06 and 0.13 eV deeper than measured; it binds localised holes less deeply than our study in r²SCAN, by up to 2 eV in the widest gaps."}, "notes": ["Charges from +1 to −1 were calculated, in a supercell of 48 atoms whose images lie 10.6 Å apart. There, at one mean-value k-point, away from Γ, VASP relaxed ten defect structures with PBEsol, and then, with r²SCAN, the best at each charge that the defect held. A relaxation stops, often at its first step in the second functional, once it is predicted to gain under 4 meV more in the first or 8 meV in the second, and that gain is counted. One that runs out of steps may have up to 50 meV left. The size correction (after Kumagai and Oba) uses a static permittivity of 7.4 to 7.5 by axis.", "This Li has no valence electron left to give once the defect's charge is −1, so at +1 the further holes are on the host's atoms. Only the nearest neighbours are listed, so longer bonds may be left out.", "The remaining notes are on the crystal's structure and ground state.", "The gap in r²SCAN is typically 20 to 30% too narrow, by our tests."], "caution": "Some of these results are doubtful; see the notes after them.", "structure": {"cell": {"a": 5.669, "c": 11.184}, "sites": [["Mg", "4d", 0, 0.5, 0.25], ["Cd", "2a", 0, 0, 0], ["Zn", "2b", 0, 0, 0.5], ["S", "8i", 0.2348, 0.2348, 0.3748]], "relaxed_in": "r²SCAN", "starting_structure": "a calculated one from the Alexandria database"}, "values": {"host_band_gap_eV": 3.46, "stable_charges": null, "transition_levels": [{"charges": "+1/-1", "above_valence_band_eV": null, "below_conduction_band_eV": null}]}, "ground_state": {"method": "r²SCAN", "program": "our DFT code", "energy_above_hull_meV_per_atom": 22, "magnetic_order": "none"}, "notes_on_the_results": {"notes": ["VASP then ran HSE06 on three of the defect's structures and on the perfect cell, with the atoms held. Those are the states that were stable in r²SCAN or might become so, and the hybrid hasn't tested any other charge. The valence-band top is the perfect cell's highest level, moved by r²SCAN's step from its k-point to the true top, and the gap of 3.5 eV is HSE06's by our DFT code.", "As the Fermi level rises through the gap, the defect's charge seems to go from +1 to −1. (+1/−1) isn't settled: at a charge of 0, the study in r²SCAN, with self-interaction taken out, traps its hole, and the hybrid binds it less than that study does, and by under 0.6 eV if at all, on a structure from that study. Whatever that state's energy, the charges +1 and −1 cross 0.77 eV above the valence-band top and 2.69 eV below the conduction-band bottom, so the acceptor level is at least that deep. The charge of +1 may not be stable at all, since the state at a charge of 0 may lie lower.", "Counting from the valence-band top, the study from r²SCAN's energies, in the same gap, has (+1/0) unsettled at 0.49 eV; (0/−1) at 0.82 eV. That study's energy at a charge of 0 isn't plain r²SCAN's, whose self-interaction tends to spread a carrier. The trapped hole's energy is taken from its orbital, as calculated in the same structure without that carrier.", "At a charge of −1, it has 4 S at 2.41 Å, where Zn had 4 S at 2.35 Å. At a charge of +1, it has 4 S at 2.29 to 2.42 Å, where Zn had 4 S at 2.35 Å, and lies 0.4 Å off the site, and 2 S atoms have moved 0.9 Å off their sites, and two S have formed a bond of 2.12 Å.", "With self-interaction taken out, the study in r²SCAN traps a hole 0.82 eV from the valence-band top, at a charge of 0. Methods can differ by half an eV or more on such a carrier, even on one structure.", "These further numbers aren't settled. A state at a charge of 0 isn't counted, since a carrier is bound less than in r²SCAN with its self-interaction taken out. If it is counted, then by HSE06's own states, at +1, 0 and −1, the metastable (0/−1) lies 0.36 eV above the valence-band top.", "HSE06 often makes so wide a gap too narrow, by a few tenths of an eV or, in the widest, by over 2 eV, so levels may lie further from one edge or both than is given, and one just inside the true gap may be missed."]}, "run_times": {"this_property": ["Our DFT code, r²SCAN single point (8 atoms, 75 k-points): 8 s on 4 vCPUs (AMD EPYC).", "Our DFT code, HSE06 single point (8 atoms, 75 k-points): 28 s on 16 vCPUs (AMD EPYC).", "Our DFT code, r²SCAN single point with band energies (8 atoms, 5×5×5 k-mesh, bands at 4 k-points): 10 s on 4 vCPUs (AMD EPYC).", "Our DFT code, r²SCAN DFPT Γ-point phonons, permittivity and Born charges with their ground state (8 atoms, 75 k-points, further k-points of its own for the field's response): 15 s on 16 vCPUs (AMD EPYC).", "pydefect, finite-size charge corrections, 15 runs: 2 to 3 s each on 4 vCPUs, summing to 37 s.", "Its runs, timed or not, include those on the perfect crystal, and the semilocal search for the defect's structures."]}}